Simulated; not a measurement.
{"formula": "Sr2AgIn5", "space_group": "Cmcm", "property": "optical response and colour of a metal", "method": {"name": "r²SCAN", "program": "dft", "known_error": "In our tests on 21 metals, its reflectance near 633 nm missed the measured one by 4 percentage points in the median, but by 19 to 28 in copper, TiN and AuAl₂, and in an earlier test by 38 in VN."}, "notes": ["The spectrum is that of independent particles, without local fields or spin–orbit coupling. The free electrons' damping isn't calculated, but taken as 0.1 eV. The transitions between bands are smeared by 0.1 eV, and their lifetimes, which would smooth peaks and dips, are left out.", "A reflectance is a flat surface's at normal incidence, and the colour is that of its mirror reflection in daylight. They and ε are means over polarisations. The film is free-standing and has that mean ε, and the sunlight is AM1.5G. The sphere is far smaller than the wavelength, and a value for a range is a mean over photon energy.", "The lowest plasmon is taken as the first energy at which ε₁ rises through zero with an ε₂ under 2, or under 5 if that zero is sharp. The strongest peak of energy loss can lie far higher. Over 8 eV ε₁ often grazes zero, so the plasmon can be many eV wide, and another zero could have counted. Its energy hasn't been tested against measurement."], "values": {"unscreened_plasma_energy_of_free_electrons_eV": 3.27, "least_unscreened_plasma_energy_over_polarisations_eV": 2.5, "polarisation_of_plasmon_and_onset": "along a", "lowest_plasmon_eV": 10.56, "interband_onset_eV": null, "reflectance_percent": {"450 nm": 62, "550 nm": 60, "633 nm": 62, "650 nm": 62}, "permittivity_at_633_nm": {"ε1": -5.8, "ε2": 25}, "interband_ε2": {"0.5 eV": 52, "0.75 eV": 49, "1 eV": 37, "1.25 eV": 32, "1.5 eV": 33, "2 eV": 24, "3 eV": 14, "5 eV": 3.0}, "plasmonic_quality_−ε1/ε2_at_633_nm": 0.23, "colour_CIELAB": {"L*": 82, "a*": 0, "b*": -1, "C*": 1}, "sunlight_absorbed_by_an_opaque_piece_percent": 37, "daylight_through_a_10_nm_film_percent": 19, "width_of_hyperbolic_range_eV": 0.0, "absorption_of_a_small_sphere_in_water_um2_per_um3": {"400 to 700 nm": 14, "700 to 1350 nm": 4.2}, "mean_interband_ε2_from_800_to_2500_nm": 41}, "structure": {"cell": {"a": 4.794, "b": 18.484, "c": 10.25}, "sites": [["Sr", "4a", 0, 0, 0], ["Sr", "4c", 0, 0.197, 0.25], ["Ag", "4c", 0, 0.554, 0.25], ["In", "4c", 0, 0.4067, 0.25], ["In", "8f", 0, 0.1926, 0.6043], ["In", "8f", 0, 0.3575, 0.5325]], "relaxed_in": "r²SCAN", "starting_structure": "a calculated one from the Alexandria database"}, "ground_state": {"method": "r²SCAN", "program": "dft", "energy_above_hull_meV_per_atom": 56, "magnetic_order": "none"}, "notes_on_the_results": {"notes": ["The free electrons' plasma energy is 3.27 eV (3.9 along a, 2.5 along b and 3.3 along c). The plasmon is given for light polarised along a, where the crystal conducts best. That polarisation's ε₁ first rises through zero at 0.86 eV, but with an ε₂ of 21 that is too damped to count as a plasmon. The lowest zero that is sharp, or has little loss, is the plasmon at 10.56 eV.", "For light polarised along a, the ε₂ of the transitions between bands is already over 1 at 0.3 eV, the lowest energy that is looked at, so no onset is given. A clear window, in which it stays under 1 just above the plasmon, is looked for only where the plasmon lies under 5 eV.", "At 633 nm, depending on the polarisation, it reflects 61% along a, 61% along b and 63% along c, a contrast of 3 points by the unrounded values.", "The absorption of a small sphere of it in water has no strong, clear peak between 0.5 and 5 eV, but rises to 174 μm² per μm³ by 5 eV. The sphere's plasmon needs ε₁ near −3.5 and a small ε₂.", "From 0.87 eV to 1.68 eV, ε₁ is negative for one polarisation and positive for another, and that is the widest of several such stretches. But to count as hyperbolic it has to be larger in size than ε₂ in both, and no such range is 0.05 eV wide. Within that stretch it comes nearest at 1.00 eV, where ε is 8.8 + 20i along a, −14 + 45i along b and −12 + 48i along c."]}, "run_times": {"this_property": ["r²SCAN single point with independent-particle optics (16 atoms, 144 k-points, 249 bands, k·p interpolation between the k-points): 3.3 min on 16 vCPUs (Intel Xeon)."]}}